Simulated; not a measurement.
{"formula": "SiO2", "space_group": "Cm", "property": "infrared spectrum", "method": {"name": "r²SCAN, from the harmonic vibrations at Γ and the Born charges", "program": "dft", "known_error": "In our tests of r²SCAN on 200 measured infrared and Raman lines of 41 crystals, half of the frequencies were within 1.6% and nine in ten within 7%, soft ones worst, but no intensity was compared with a measurement."}, "notes": ["By symmetry, the optical modes are 54A′ + 51A″, seen in both Raman and infrared spectra.", "Only a few kinds of bond are examined in naming a mode's motion, so it may also stretch others.", "The lines are at their harmonic, transverse frequencies. Stability away from Γ wasn't calculated. Intensities are areas, averaged over directions and for a mole of the formula as it's written. A relative one has the largest as 100. Brackets give the direction of the field that is absorbed. Only the main shares of the kinetic energy are given.", "The remaining notes are on the crystal's structure and ground state.", "A real form can lie above another if it is made at high pressure or temperature. DFT can also misrank two forms, as r²SCAN puts rutile above anatase, and hcp Co above bcc.", "The gap in r²SCAN is typically 20 to 30% too narrow, by our tests."], "caution": "Some of these results are doubtful; see the notes after them.", "values": {"infrared_active_lines": 105, "strongest_line_cm-1": 1093, "its_intensity_km_per_mol": 553, "total_intensity_km_per_mol": 2346, "highest_polar_longitudinal_frequency_cm-1": 1259, "lines": [{"frequency_cm-1": 23, "symmetry": "A′ (⊥ b)", "relative_intensity": 0, "raman_active": true, "kinetic_energy": "O 83%, Si 17%"}, {"frequency_cm-1": 29, "symmetry": "A″ (∥ b)", "relative_intensity": 0, "raman_active": true, "kinetic_energy": "O 66%, Si 34%"}, {"frequency_cm-1": 55, "symmetry": "A′ (⊥ b)", "relative_intensity": 0, "raman_active": true, "kinetic_energy": "O 97%"}, {"frequency_cm-1": 56, "symmetry": "A″ (∥ b)", "relative_intensity": 0, "raman_active": true, "kinetic_energy": "O 92%"}, {"frequency_cm-1": 59, "symmetry": "A′ (⊥ b)", "relative_intensity": 0, "raman_active": true, "kinetic_energy": "O 93%"}, {"frequency_cm-1": 71, "symmetry": "A′ (⊥ b)", "relative_intensity": 0, "raman_active": true, "kinetic_energy": "O 79%, Si 21%"}, {"frequency_cm-1": 90, "symmetry": "A′ (⊥ b)", "relative_intensity": 0, "raman_active": true, "kinetic_energy": "O 91%"}, {"frequency_cm-1": 113, "symmetry": "A′ (⊥ b)", "relative_intensity": 0, "raman_active": true, "kinetic_energy": "O 85%"}, {"frequency_cm-1": 118, "symmetry": "A″ (∥ b)", "relative_intensity": 0, "raman_active": true, "kinetic_energy": "O 77%, Si 23%"}, {"frequency_cm-1": 125, "symmetry": "A′ (⊥ b)", "relative_intensity": 0, "raman_active": true, "kinetic_energy": "O 78%, Si 22%"}, {"frequency_cm-1": 139, "symmetry": "A″ (∥ b)", "relative_intensity": 0, "raman_active": true, "kinetic_energy": "O 60%, Si 40%"}, {"frequency_cm-1": 165, "symmetry": "A″ (∥ b)", "relative_intensity": 0, "raman_active": true, "kinetic_energy": "O 63%, Si 37%"}, {"frequency_cm-1": 172, "symmetry": "A′ (⊥ b)", "relative_intensity": 0, "raman_active": true, "kinetic_energy": "O 83%, Si 17%"}, {"frequency_cm-1": 173, "symmetry": "A″ (∥ b)", "relative_intensity": 0, "raman_active": true, "kinetic_energy": "O 72%, Si 28%"}, {"frequency_cm-1": 175, "symmetry": "A′ (⊥ b)", "relative_intensity": 0, "raman_active": true, "kinetic_energy": "O 57%, Si 43%"}, {"frequency_cm-1": 207, "symmetry": "A″ (∥ b)", "relative_intensity": 0, "raman_active": true, "kinetic_energy": "O 84%, Si 16%"}, {"frequency_cm-1": 210, "symmetry": "A′ (⊥ b)", "relative_intensity": 0, "raman_active": true, "kinetic_energy": "O 87%"}, {"frequency_cm-1": 211, "symmetry": "A″ (∥ b)", "relative_intensity": 0, "raman_active": true, "kinetic_energy": "O 53%, Si 47%"}, {"frequency_cm-1": 219, "symmetry": "A′ (⊥ b)", "relative_intensity": 0, "raman_active": true, "kinetic_energy": "O 80%, Si 20%"}, {"frequency_cm-1": 233, "symmetry": "A″ (∥ b)", "relative_intensity": 0, "raman_active": true, "kinetic_energy": "O 72%, Si 28%"}, {"frequency_cm-1": 235, "symmetry": "A′ (⊥ b)", "relative_intensity": 0, "raman_active": true, "kinetic_energy": "O 79%, Si 21%"}, {"frequency_cm-1": 235, "symmetry": "A″ (∥ b)", "relative_intensity": 0, "raman_active": true, "kinetic_energy": "O 72%, Si 28%"}, {"frequency_cm-1": 247, "symmetry": "A′ (⊥ b)", "relative_intensity": 0, "raman_active": true, "kinetic_energy": "O 82%, Si 18%"}, {"frequency_cm-1": 257, "symmetry": "A″ (∥ b)", "relative_intensity": 0, "raman_active": true, "kinetic_energy": "O 89%"}, {"frequency_cm-1": 261, "symmetry": "A″ (∥ b)", "relative_intensity": 0, "raman_active": true, "kinetic_energy": "O 79%, Si 21%"}, {"frequency_cm-1": 276, "symmetry": "A′ (⊥ b)", "relative_intensity": 2, "raman_active": true, "kinetic_energy": "O 75%, Si 25%"}, {"frequency_cm-1": 290, "symmetry": "A″ (∥ b)", "relative_intensity": 0, "raman_active": true, "kinetic_energy": "O 59%, Si 41%"}, {"frequency_cm-1": 298, "symmetry": "A″ (∥ b)", "relative_intensity": 0, "raman_active": true, "kinetic_energy": "O 92%"}, {"frequency_cm-1": 300, "symmetry": "A′ (⊥ b)", "relative_intensity": 0, "raman_active": true, "kinetic_energy": "O 97%"}, {"frequency_cm-1": 303, "symmetry": "A′ (⊥ b)", "relative_intensity": 0, "raman_active": true, "kinetic_energy": "O 92%"}, {"frequency_cm-1": 304, "symmetry": "A″ (∥ b)", "relative_intensity": 0, "raman_active": true, "kinetic_energy": "O 91%"}, {"frequency_cm-1": 322, "symmetry": "A″ (∥ b)", "relative_intensity": 0, "raman_active": true, "kinetic_energy": "O 57%, Si 43%"}, {"frequency_cm-1": 335, "symmetry": "A′ (⊥ b)", "relative_intensity": 0, "raman_active": true, "kinetic_energy": "O 84%, Si 16%"}, {"frequency_cm-1": 336, "symmetry": "A″ (∥ b)", "relative_intensity": 0, "raman_active": true, "kinetic_energy": "O 81%, Si 19%"}, {"frequency_cm-1": 339, "symmetry": "A″ (∥ b)", "relative_intensity": 0, "raman_active": true, "kinetic_energy": "O 77%, Si 23%"}, {"frequency_cm-1": 343, "symmetry": "A′ (⊥ b)", "relative_intensity": 0, "raman_active": true, "kinetic_energy": "O 95%"}, {"frequency_cm-1": 355, "symmetry": "A′ (⊥ b)", "relative_intensity": 0, "raman_active": true, "kinetic_energy": "O 88%"}, {"frequency_cm-1": 359, "symmetry": "A′ (⊥ b)", "relative_intensity": 5, "raman_active": true, "kinetic_energy": "O 76%, Si 24%"}, {"frequency_cm-1": 370, "symmetry": "A″ (∥ b)", "relative_intensity": 0, "raman_active": true, "kinetic_energy": "O 74%, Si 26%"}, {"frequency_cm-1": 373, "symmetry": "A′ (⊥ b)", "relative_intensity": 0, "raman_active": true, "kinetic_energy": "O 74%, Si 26%"}, {"frequency_cm-1": 377, "symmetry": "A″ (∥ b)", "relative_intensity": 3, "raman_active": true, "kinetic_energy": "O 60%, Si 40%"}, {"frequency_cm-1": 392, "symmetry": "A″ (∥ b)", "relative_intensity": 0, "raman_active": true, "kinetic_energy": "O 61%, Si 39%"}, {"frequency_cm-1": 393, "symmetry": "A′ (⊥ b)", "relative_intensity": 0, "raman_active": true, "kinetic_energy": "O 71%, Si 29%"}, {"frequency_cm-1": 402, "symmetry": "A″ (∥ b)", "relative_intensity": 2, "raman_active": true, "kinetic_energy": "O 68%, Si 32%"}, {"frequency_cm-1": 405, "symmetry": "A″ (∥ b)", "relative_intensity": 0, "raman_active": true, "kinetic_energy": "O 61%, Si 39%"}, {"frequency_cm-1": 410, "symmetry": "A′ (⊥ b)", "relative_intensity": 1, "raman_active": true, "kinetic_energy": "O 69%, Si 31%"}, {"frequency_cm-1": 420, "symmetry": "A″ (∥ b)", "relative_intensity": 9, "raman_active": true, "kinetic_energy": "O 72%, Si 28%"}, {"frequency_cm-1": 422, "symmetry": "A′ (⊥ b)", "relative_intensity": 8, "raman_active": true, "kinetic_energy": "O 74%, Si 26%"}, {"frequency_cm-1": 428, "symmetry": "A′ (⊥ b)", "relative_intensity": 0, "raman_active": true, "kinetic_energy": "O 99%"}, {"frequency_cm-1": 428, "symmetry": "A″ (∥ b)", "relative_intensity": 2, "raman_active": true, "kinetic_energy": "O 72%, Si 28%"}, {"frequency_cm-1": 430, "symmetry": "A′ (⊥ b)", "relative_intensity": 0, "raman_active": true, "kinetic_energy": "O 98%"}, {"frequency_cm-1": 432, "symmetry": "A″ (∥ b)", "relative_intensity": 2, "raman_active": true, "kinetic_energy": "O 75%, Si 25%"}, {"frequency_cm-1": 432, "symmetry": "A′ (⊥ b)", "relative_intensity": 18, "raman_active": true, "kinetic_energy": "O 74%, Si 26%"}, {"frequency_cm-1": 439, "symmetry": "A′ (⊥ b)", "relative_intensity": 2, "raman_active": true, "kinetic_energy": "O 72%, Si 28%"}, {"frequency_cm-1": 460, "symmetry": "A′ (⊥ b)", "relative_intensity": 2, "raman_active": true, "kinetic_energy": "O 92%"}, {"frequency_cm-1": 464, "symmetry": "A″ (∥ b)", "relative_intensity": 8, "raman_active": true, "kinetic_energy": "O 89%"}, {"frequency_cm-1": 466, "symmetry": "A′ (⊥ b)", "relative_intensity": 0, "raman_active": true, "kinetic_energy": "O 91%"}, {"frequency_cm-1": 489, "symmetry": "A′ (⊥ b)", "relative_intensity": 0, "raman_active": true, "kinetic_energy": "O 85%, Si 15%"}, {"frequency_cm-1": 557, "symmetry": "A′ (⊥ b)", "relative_intensity": 0, "raman_active": true, "kinetic_energy": "O 51%, Si 49%"}, {"frequency_cm-1": 561, "symmetry": "A′ (⊥ b)", "relative_intensity": 7, "raman_active": true, "kinetic_energy": "O 57%, Si 43%"}, {"frequency_cm-1": 570, "symmetry": "A″ (∥ b)", "relative_intensity": 0, "raman_active": true, "kinetic_energy": "Si 54%, O 46%"}, {"frequency_cm-1": 576, "symmetry": "A″ (∥ b)", "relative_intensity": 0, "raman_active": true, "kinetic_energy": "Si 56%, O 44%"}, {"frequency_cm-1": 580, "symmetry": "A″ (∥ b)", "relative_intensity": 3, "raman_active": true, "kinetic_energy": "Si 51%, O 49%"}, {"frequency_cm-1": 595, "symmetry": "A′ (⊥ b)", "relative_intensity": 15, "raman_active": true, "kinetic_energy": "O 53%, Si 47%"}, {"frequency_cm-1": 642, "symmetry": "A″ (∥ b)", "relative_intensity": 0, "raman_active": true, "kinetic_energy": "Si 65%, O 35%"}, {"frequency_cm-1": 672, "symmetry": "A′ (⊥ b)", "relative_intensity": 0, "raman_active": true, "kinetic_energy": "Si 57%, O 43%"}, {"frequency_cm-1": 697, "symmetry": "A″ (∥ b)", "relative_intensity": 0, "raman_active": true, "kinetic_energy": "Si 70%, O 30%"}, {"frequency_cm-1": 731, "symmetry": "A′ (⊥ b)", "relative_intensity": 2, "raman_active": true, "kinetic_energy": "Si 79%, O 21%"}, {"frequency_cm-1": 760, "symmetry": "A″ (∥ b)", "relative_intensity": 0, "raman_active": true, "kinetic_energy": "Si 87%"}, {"frequency_cm-1": 778, "symmetry": "A″ (∥ b)", "relative_intensity": 0, "raman_active": true, "kinetic_energy": "Si 93%"}, {"frequency_cm-1": 783, "symmetry": "A′ (⊥ b)", "relative_intensity": 0, "raman_active": true, "kinetic_energy": "Si 97%"}, {"frequency_cm-1": 791, "symmetry": "A″ (∥ b)", "relative_intensity": 0, "raman_active": true, "kinetic_energy": "Si 82%, O 18%", "motion": "stretches Si–O"}, {"frequency_cm-1": 791, "symmetry": "A′ (⊥ b)", "relative_intensity": 0, "raman_active": true, "kinetic_energy": "Si 85%, O 15%", "motion": "stretches Si–O"}, {"frequency_cm-1": 792, "symmetry": "A′ (⊥ b)", "relative_intensity": 0, "raman_active": true, "kinetic_energy": "Si 87%", "motion": "stretches Si–O"}, {"frequency_cm-1": 794, "symmetry": "A′ (⊥ b)", "relative_intensity": 0, "raman_active": true, "kinetic_energy": "Si 85%", "motion": "stretches Si–O"}, {"frequency_cm-1": 797, "symmetry": "A′ (⊥ b)", "relative_intensity": 0, "raman_active": true, "kinetic_energy": "Si 90%"}, {"frequency_cm-1": 804, "symmetry": "A″ (∥ b)", "relative_intensity": 0, "raman_active": true, "kinetic_energy": "Si 84%, O 16%", "motion": "stretches Si–O"}, {"frequency_cm-1": 806, "symmetry": "A′ (⊥ b)", "relative_intensity": 0, "raman_active": true, "kinetic_energy": "Si 87%", "motion": "stretches Si–O"}, {"frequency_cm-1": 812, "symmetry": "A′ (⊥ b)", "relative_intensity": 0, "raman_active": true, "kinetic_energy": "Si 81%, O 19%", "motion": "stretches Si–O"}, {"frequency_cm-1": 815, "symmetry": "A″ (∥ b)", "relative_intensity": 5, "raman_active": true, "kinetic_energy": "Si 86%", "motion": "stretches Si–O"}, {"frequency_cm-1": 823, "symmetry": "A′ (⊥ b)", "relative_intensity": 0, "raman_active": true, "kinetic_energy": "Si 82%, O 18%", "motion": "stretches Si–O"}, {"frequency_cm-1": 1071, "symmetry": "A″ (∥ b)", "relative_intensity": 0, "raman_active": true, "kinetic_energy": "O 78%, Si 22%", "motion": "stretches Si–O"}, {"frequency_cm-1": 1074, "symmetry": "A′ (⊥ b)", "relative_intensity": 0, "raman_active": true, "kinetic_energy": "O 78%, Si 22%", "motion": "stretches Si–O"}, {"frequency_cm-1": 1076, "symmetry": "A″ (∥ b)", "relative_intensity": 0, "raman_active": true, "kinetic_energy": "O 77%, Si 23%", "motion": "stretches Si–O"}, {"frequency_cm-1": 1078, "symmetry": "A″ (∥ b)", "relative_intensity": 0, "raman_active": true, "kinetic_energy": "O 77%, Si 23%", "motion": "stretches Si–O"}, {"frequency_cm-1": 1080, "symmetry": "A″ (∥ b)", "relative_intensity": 0, "raman_active": true, "kinetic_energy": "O 77%, Si 23%", "motion": "stretches Si–O"}, {"frequency_cm-1": 1092, "symmetry": "A′ (⊥ b)", "relative_intensity": 71, "raman_active": true, "kinetic_energy": "O 76%, Si 24%", "motion": "stretches Si–O"}, {"frequency_cm-1": 1093, "symmetry": "A″ (∥ b)", "relative_intensity": 100, "raman_active": true, "kinetic_energy": "O 75%, Si 25%", "motion": "stretches Si–O"}, {"frequency_cm-1": 1094, "symmetry": "A″ (∥ b)", "relative_intensity": 3, "raman_active": true, "kinetic_energy": "O 75%, Si 25%", "motion": "stretches Si–O"}, {"frequency_cm-1": 1097, "symmetry": "A′ (⊥ b)", "relative_intensity": 35, "raman_active": true, "kinetic_energy": "O 76%, Si 24%", "motion": "stretches Si–O"}, {"frequency_cm-1": 1100, "symmetry": "A′ (⊥ b)", "relative_intensity": 78, "raman_active": true, "kinetic_energy": "O 76%, Si 24%", "motion": "stretches Si–O"}, {"frequency_cm-1": 1106, "symmetry": "A″ (∥ b)", "relative_intensity": 3, "raman_active": true, "kinetic_energy": "O 76%, Si 24%", "motion": "stretches Si–O"}, {"frequency_cm-1": 1113, "symmetry": "A″ (∥ b)", "relative_intensity": 3, "raman_active": true, "kinetic_energy": "O 76%, Si 24%", "motion": "stretches Si–O"}, {"frequency_cm-1": 1136, "symmetry": "A′ (⊥ b)", "relative_intensity": 25, "raman_active": true, "kinetic_energy": "O 77%, Si 23%", "motion": "stretches Si–O"}, {"frequency_cm-1": 1154, "symmetry": "A″ (∥ b)", "relative_intensity": 0, "raman_active": true, "kinetic_energy": "O 94%", "motion": "stretches Si–O"}, {"frequency_cm-1": 1186, "symmetry": "A″ (∥ b)", "relative_intensity": 0, "raman_active": true, "kinetic_energy": "O 85%, Si 15%", "motion": "stretches Si–O"}, {"frequency_cm-1": 1191, "symmetry": "A″ (∥ b)", "relative_intensity": 0, "raman_active": true, "kinetic_energy": "O 83%, Si 17%", "motion": "stretches Si–O"}, {"frequency_cm-1": 1194, "symmetry": "A′ (⊥ b)", "relative_intensity": 0, "raman_active": true, "kinetic_energy": "O 82%, Si 18%", "motion": "stretches Si–O"}, {"frequency_cm-1": 1196, "symmetry": "A′ (⊥ b)", "relative_intensity": 0, "raman_active": true, "kinetic_energy": "O 82%, Si 18%", "motion": "stretches Si–O"}, {"frequency_cm-1": 1208, "symmetry": "A′ (⊥ b)", "relative_intensity": 4, "raman_active": true, "kinetic_energy": "O 77%, Si 23%", "motion": "stretches Si–O"}, {"frequency_cm-1": 1211, "symmetry": "A″ (∥ b)", "relative_intensity": 0, "raman_active": true, "kinetic_energy": "O 78%, Si 22%", "motion": "stretches Si–O"}, {"frequency_cm-1": 1233, "symmetry": "A′ (⊥ b)", "relative_intensity": 0, "raman_active": true, "kinetic_energy": "O 76%, Si 24%", "motion": "stretches Si–O"}, {"frequency_cm-1": 1237, "symmetry": "A′ (⊥ b)", "relative_intensity": 0, "raman_active": true, "kinetic_energy": "O 83%, Si 17%", "motion": "stretches Si–O"}, {"frequency_cm-1": 1243, "symmetry": "A″ (∥ b)", "relative_intensity": 0, "raman_active": true, "kinetic_energy": "O 78%, Si 22%", "motion": "stretches Si–O"}, {"frequency_cm-1": 1259, "symmetry": "A″ (∥ b)", "relative_intensity": 0, "raman_active": true, "kinetic_energy": "O 79%, Si 21%", "motion": "stretches Si–O"}]}, "structure": {"cell": {"a": 10.437, "b": 15.082, "c": 8.926, "beta": 105.6}, "sites": [["Si", "4b", 0, 0.1022, 0], ["Si", "4b", 0.0474, 0.2563, 0.7947], ["Si", "4b", 0.0985, 0.102, 0.3596], ["Si", "4b", 0.2077, 0.3975, 0.0193], ["Si", "4b", 0.2513, 0.2448, 0.5845], ["Si", "4b", 0.3054, 0.398, 0.3781], ["O", "2a", 0.0327, 0, 0.9714], ["O", "2a", 0.1469, 0, 0.3822], ["O", "2a", 0.6618, 0, -0.0016], ["O", "2a", 0.7705, 0, 0.4044], ["O", "4b", 0.0576, 0.1632, 0.8862], ["O", "4b", 0.069, 0.1291, 0.1785], ["O", "4b", 0.091, 0.3364, 0.9174], ["O", "4b", 0.1439, 0.2516, 0.6827], ["O", "4b", 0.2134, 0.1645, 0.4612], ["O", "4b", 0.237, 0.3696, 0.2001], ["O", "4b", 0.2494, 0.3373, 0.4934], ["O", "4b", 0.3407, 0.3839, 0.9617], ["O", "4b", 0.3968, 0.2254, 0.6964], ["O", "4b", 0.4649, 0.3856, 0.4165]], "relaxed_in": "r²SCAN", "starting_structure": "a measured one from the Crystallography Open Database"}, "ground_state": {"method": "r²SCAN", "program": "dft", "energy_above_hull_meV_per_atom": 21, "magnetic_order": "none"}, "notes_on_the_results": {"notes": ["The Born charges, as means over directions and each element's atoms, are 3.23 for Si and −1.61 for O. A line's dipole needn't follow from the mean Born charges, since their principal values run from 2.70 to 3.95 for Si and from −3.11 to −0.84 for O.", "The lowest vibration at Γ, at 23 cm⁻¹, is too near zero to tell whether the crystal would distort.", "The remaining notes are on the crystal's structure and ground state.", "The crystal's relaxation moved far from the starting structure.", "The crystal lies 21 meV per atom above another structure of this formula, a measured one (COD 9005017) in space group P3_221."]}, "run_times": {"this_property": ["r²SCAN DFPT Γ-point phonons, permittivity and Born charges with their ground state (36 atoms, 18 k-points, further k-points of its own for the field's response): 8 s on one H100 GPU."]}}